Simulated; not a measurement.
{"formula": "Pb4Ga4GeS12", "space_group": "P-42_1c", "property": "an insulator's quasiparticle gap, as photoemission measures it", "method": {"name": "G₀W₀, starting from the crystal as relaxed in r²SCAN", "program": "dft", "settings": {"start": "PBE"}, "as_run": ["G₀W₀ from PBE, by the DFT code, on the structure that r²SCAN relaxed in the DFT code, with the screening's full dependence on frequency and without spin–orbit coupling or phonons."], "by_quantity": ["band gap, least direct gap: G₀W₀ from PBE"], "in_general": "One step of many-body perturbation theory corrects a starting functional's band edges for screened exchange and correlation. Excitons, phonons and spin–orbit coupling, which usually lower absorption edges, are left out. Started from r²SCAN it averaged 0.1 eV above 24 simple solids' measured gaps, and started from HSE06 0.3, scattering by 0.2. From r²SCAN, shallow filled d levels left gaps too narrow, by 1.4 eV in CuCl and 0.5 in ZnO, probably partly because our basis is incomplete. The DFT code calculates the quasiparticle levels. Our own scripts extrapolate them in plane waves and k-points, interpolate the corrections onto the crystal's denser bands, and for heavy atoms may estimate spin–orbit coupling from its effect in r²SCAN.", "caveats": ["One step of GW depends on its start. From PBE it usually leaves gaps too narrow, most with shallow filled d levels, or where it more than doubles PBE's gap."]}, "notes": ["G₀W₀ from PBE, by the DFT code, on the structure that r²SCAN relaxed in the DFT code, with the screening's full dependence on frequency and without spin–orbit coupling or phonons."], "structure": {"cell": {"a": 12.782, "c": 6.21}, "sites": [["Pb", "8e", 0.0079, 0.3166, 0.4057], ["Ga", "8e", 0.148, 0.764, 0.957], ["Ge", "2a", 0, 0, 0], ["S", "8e", 0.019, 0.6406, 0.9652], ["S", "8e", 0.0923, 0.0966, 0.2294], ["S", "8e", 0.1898, 0.7943, 0.3092]], "relaxed_in": "r²SCAN", "starting_structure": "a measured one from the Crystallography Open Database"}, "values": {"band_gap_by_G₀W₀_from_PBE_in_eV": 3.25, "least_direct_gap_by_G₀W₀_from_PBE_in_eV": 3.37, "excess_of_the_least_direct_gap_over_the_band_gap_by_G₀W₀_from_PBE_in_eV": 0.13}, "notes_on_the_results": {"notes": ["Band gap by G₀W₀: 3.25 eV, indirect, from M to A. The least direct gap is 3.37 eV, at A.", "In PBE, G₀W₀'s two edge states lie 2.32 eV apart. With bare exact exchange in place of PBE's exchange and correlation they would lie 8.5 eV apart, so screening takes back 5.2 eV. The quasiparticles' weights Z are 0.75 at the top and 0.79 at the bottom.", "Convergence: 8 k-points, with the screening and the empty bands cut off at 100 eV, give an unconverged 3.11 eV. Extrapolating the mesh, from 4 and 8 points, changes that by 0.00 eV. Extrapolating the basis, by runs with harder PAW files and cutoffs of up to 220 eV on a coarser mesh, and by a remainder that is fitted to higher cutoffs in small cells, changes it by +0.13 eV. The numerical error is about ±0.06 eV, mostly from the basis.", "Spin–orbit coupling narrows r²SCAN's gap by 0.31 eV."], "on_the_method": {"caveats": ["The numerical error is about ±0.06 eV, mostly from the basis."], "uncertainty_of_the_calculation": {"band gap": "0.06 eV"}}}, "run_times": {"this_calculation": ["G₀W₀@PBE quasiparticle energies with their ground state, 3 runs (42 atoms): from 9.6 min (2 k-points, 2,498 bands, 100 eV screening cutoff) to 74 min (2 k-points, 2,737 bands, 105 eV screening cutoff) on 16 vCPUs (AMD EPYC), summing to 1.8 h.", "G₀W₀@PBE quasiparticle energies with their ground state, 3 runs (42 atoms): from 37 min (8 k-points, 2,498 bands, 100 eV screening cutoff) to 2.8 h (2 k-points, 7,775 bands, 220 eV screening cutoff) on 60 vCPUs (AMD EPYC), summing to 4.4 h.", "G₀W₀@PBE quasiparticle energies with their ground state, out of memory (42 atoms, 2 k-points, 260 eV screening cutoff): 2 s on 60 vCPUs (AMD EPYC).", "r²SCAN single point with band energies, 2 runs (42 atoms, 12 k-points): 27 s (bands at 2 k-points) and 29 s (bands at 1 k-point) on 4 vCPUs (AMD EPYC).", "r²SCAN+SOC single point with band energies (42 atoms, 12 k-points, with a search for the band edges over many further k-points): 4.3 min on 16 vCPUs (AMD EPYC).", "Together these used 296 vCPU-hours."]}}